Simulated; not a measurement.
{"formula": "Rh2TaIn", "space_group": "I4/mmm", "property": "electric field gradients and quadrupole couplings", "method": {"name": "r²SCAN", "program": "dft", "known_error": "In our tests on 74 crystals, 83 quadrupole couplings of various elements lay typically 10% from the measured ones, and within 25% four times in five, though small ones can be far off."}, "notes": ["The gradients are for atoms at rest. Vzz is the tensor's principal value of largest size. A coupling is the size of eQVzz/h, for the isotope's tabulated quadrupole moment Q (Stone, IAEA, INDC(NDS)-0833, 2021).", "Spin–orbit coupling is left out, which can move the gradients at and beside Ta and In. In our tests it moved some heavy elements' by next to nothing, and Bi's in Bi₂Se₃ by over half."], "caution": "Some of these results are doubtful; see the notes after them.", "values": {"sites": {"Rh": {"Vzz_1e21_V_per_m2": -4.32, "asymmetry": 0.0}, "Ta": {"Vzz_1e21_V_per_m2": -3.43, "asymmetry": 0.0, "isotope": "181Ta", "quadrupole_coupling_size_MHz": 263, "highest_NQR_line_MHz": 56.3}, "In": {"Vzz_1e21_V_per_m2": 2.96, "asymmetry": 0.0, "Vzz_axis": "along c", "isotope": "115In", "quadrupole_coupling_size_MHz": 55.2, "highest_NQR_line_MHz": 9.2}}}, "structure": {"cell": {"a": 4.162, "c": 7.373}, "sites": [["Rh", "4d", 0, 0.5, 0.25], ["Ta", "2a", 0, 0, 0], ["In", "2b", 0, 0, 0.5]], "relaxed_in": "r²SCAN", "starting_structure": "a calculated one from the Alexandria database"}, "ground_state": {"method": "r²SCAN", "program": "dft", "energy_above_hull_meV_per_atom": 0, "magnetic_order": "none"}, "notes_on_the_results": {"notes": ["By Löwdin's projections, In's p orbital along the axis of Vzz holds 0.83 electrons, and the two across it 0.85 each on average. These counts move charge from anions to cations, so they compare only between sites with like neighbours, and to about 0.03 electron. In our tests an imbalance of under 0.2 electron followed the gradient poorly.", "At Rh and Ta, a coarser mesh of k-points may change the gradient by up to a quarter, or by 0.04 × 10²¹ V/m² where it is small."]}, "run_times": {"this_property": ["r²SCAN single point with electric field gradients (4 atoms, 16,000 k-points): 25 s on 16 vCPUs (Intel Xeon).", "r²SCAN single point with electric field gradients (4 atoms, 6,400 k-points): 46 s on 4 vCPUs (Intel Xeon).", "r²SCAN single point (4 atoms, 3,456 k-points): 16 s on 4 vCPUs (AMD EPYC).", "Together these used 11 vCPU-minutes."]}}